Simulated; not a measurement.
{"formula": "ScIrZn2", "space_group": "Pmmn", "property": "Bader charges", "method": {"name": "r²SCAN, with Bader's analysis of the density", "program": "our DFT code", "known_error": "In our tests on over 100 crystals, our DFT code's and VASP's mean charges of an element differed by 0.01 e in the median, and by about 0.3 e at most, in perchlorates, where our DFT code's match a calculation with all the electrons."}, "notes": ["A Bader charge is not an oxidation state: in a salt it's usually smaller, and in an alloy it also counts how the atoms share the space.", "Our own script averages the atoms' charges, and gives any maximum of the density on a bond between two like atoms of a non-metal or metalloid to those atoms.", "Electrons between the atoms, as in an electride, count as an atom's unless the density has a maximum there.", "The values leave out spin–orbit coupling."], "values": {"mean_charges_e": {"Sc": 1.58, "Ir": -1.57, "Zn": 0.0}, "mean_basin_volumes_Å3": {"Sc": 10.0, "Ir": 23.2, "Zn": 13.9}}, "structure": {"origin_choice": 2, "cell": {"a": 4.548, "b": 5.547, "c": 4.834}, "sites": [["Sc", "2a", 0.25, 0.25, 0.1415], ["Ir", "2b", 0.25, 0.75, 0.1842], ["Zn", "4e", 0.25, 0.5066, 0.6601]], "relaxed_in": "r²SCAN", "starting_structure": "a calculated one from the Alexandria database"}, "ground_state": {"method": "r²SCAN", "program": "our DFT code", "energy_above_hull_meV_per_atom": 77, "magnetic_order": "none"}, "run_times": {"this_property": ["Our DFT code, r²SCAN single point with Bader charges (8 atoms, 756 k-points): 27 s on 4 vCPUs (AMD EPYC)."]}}